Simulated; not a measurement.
{"formula": "SrAu12", "space_group": "I4/mmm", "property": "Mössbauer parameters", "of": {"nucleus": "197Au"}, "method": {"name": "r²SCAN", "program": "dft", "known_error": "Those of linear gold(I) were 11 to 38% too small, and those of square-planar gold(III) up to 1.9 mm/s off, most of all where the measured one is near zero."}, "notes": ["Spin–orbit coupling is left out, which can move the gradients at and beside Au. In our tests it moved some heavy elements' by next to nothing, and Bi's in Bi₂Se₃ by over half.", "Where the asymmetry is near 1, the signs and Vzz's axis say little."], "values": {"sites": {"Au1": {"isomer_shift_mm_per_s": null, "quadrupole_splitting_mm_per_s": -2.11, "Vzz_1e21_V_per_m2": -17.4, "asymmetry": 0.94, "Vzz_axis": "at 40° to its shortest bond (to Au)"}, "Au2": {"isomer_shift_mm_per_s": null, "quadrupole_splitting_mm_per_s": -1.42, "Vzz_1e21_V_per_m2": -12.3, "asymmetry": 0.72, "Vzz_axis": "at right angles to c"}, "Au3": {"isomer_shift_mm_per_s": null, "quadrupole_splitting_mm_per_s": -2.38, "Vzz_1e21_V_per_m2": -22.4, "asymmetry": 0.04, "Vzz_axis": "at right angles to c"}}}, "structure": {"cell": {"a": 9.432, "c": 5.675}, "sites": [["Sr", "2a", 0, 0, 0], ["Au", "8f", 0.25, 0.25, 0.25], ["Au", "8i", 0.3491, 0, 0], ["Au", "8j", 0.2825, 0.5, 0]], "relaxed_in": "r²SCAN", "starting_structure": "a calculated one from the Alexandria database"}, "ground_state": {"method": "r²SCAN", "program": "dft", "energy_above_hull_meV_per_atom": 12, "magnetic_order": "none"}, "notes_on_the_results": {"notes": ["The parameters are for atoms at rest. Velocities are for the γ ray of 77.3 keV. The splitting has the sign of eQVzz, for the ground level's tabulated quadrupole moment Q of +547 mb (Stone, IAEA, INDC(NDS)-0833, 2021). A site's number counts its element's sites in the structure's order.", "At Au1 the isomer shift comes out as +0.15 mm/s.", "At Au2 the isomer shift comes out as +0.27 mm/s.", "At Au3 the isomer shift comes out as +0.58 mm/s.", "By Löwdin's projections in the DFT code, Au1's d orbitals hold 9.73 electrons, and dxy + dx²−y² − (dxz + dyz)/2 − dz² is +0.03, with z along the axis of Vzz; Au2's d orbitals hold 9.80 electrons, and dxy + dx²−y² − (dxz + dyz)/2 − dz² is +0.02, with z along the axis of Vzz; Au3's d orbitals hold 9.75 electrons, and dxy + dx²−y² − (dxz + dyz)/2 − dz² is +0.04, with z along the axis of Vzz. These counts move charge from anions to cations, so they compare only between sites with like neighbours, and to about 0.03 electron. A positive imbalance makes Vzz more positive, but uneven p orbitals, which aren't counted, often outweigh it.", "The isomer shift is against a source in Pt, from the density at the nucleus by a straight line that is fitted to the measured shifts of 12 sites. It misses those by nearly a fifth of their range, so the shift isn't given as a value."]}, "run_times": {"this_property": ["r²SCAN single point with electric field gradients (13 atoms, 768 k-points): 56 s on 4 vCPUs (Intel Xeon).", "r²SCAN single point with electric field gradients on a coarser k-mesh as a check (13 atoms, 360 k-points): 25 s on 4 vCPUs (Intel Xeon).", "r²SCAN single point (13 atoms, 360 k-points): 45 s on 4 vCPUs (AMD EPYC).", "Together these used 8.4 vCPU-minutes."]}}